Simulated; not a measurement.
{"formula": "Na3Mn2CrS6", "space_group": "C2/m", "property": "band gap", "method": {"name": "HSE06, without phonons or spin–orbit coupling", "program": "dft", "known_error": "In our tests on 44 magnetic insulators of 3d metals, HSE06 missed the measured gap, mostly an edge of absorption, by 0.7 eV on average, and was usually too wide."}, "notes": ["Whether the gap is direct is judged in the zone of the magnetic cell, which is twice as large as the crystal's primitive cell and folds its bands.", "HSE06 can open a false gap in a magnetic chalcogenide, pnictide or intermetallic compound of V, Cr, Fe, Co or Ni that is really a metal, or make a real gap far too wide: in one of our tests three times the measured one.", "The remaining notes are on the crystal's structure and ground state.", "r²SCAN can choose the wrong magnetic order, or give one to a crystal that really has none."], "caution": "The crystal's structure or ground state is in some doubt; see the notes after the results.", "structure": {"cell": {"a": 6.409, "b": 10.521, "c": 6.881, "beta": 109.4}, "sites": [["Na", "2a", 0, 0, 0], ["Na", "4g", 0, 0.3322, 0], ["Mn", "4h", 0, 0.1696, 0.5], ["Cr", "2d", 0, 0.5, 0.5], ["S", "4i", 0.2306, 0, 0.6911], ["S", "8j", 0.2186, 0.3329, 0.7103]], "relaxed_in": "r²SCAN", "starting_structure": "a calculated one from the Alexandria database"}, "values": {"band_gap_eV": 0.89, "gap_type": "indirect", "least_direct_gap_eV": 1.08}, "ground_state": {"method": "r²SCAN", "program": "dft", "energy_above_hull_meV_per_atom": 22, "band_gap_eV": 0.25, "magnetic_order": "antiferromagnetic"}, "notes_on_the_results": {"notes": ["The remaining notes are on the crystal's structure and ground state.", "In its magnetic order, a distortion strains the crystal by up to 0.4% and shifts atoms by up to 0.03 Å, which is averaged out in the structure that is given.", "Calculated moments can open a gap as narrow as this crystal's in one that is really a metal, as r²SCAN's do in TaSe₂, though a real gap may also be wider."]}, "run_times": {"this_property": ["HSE06 single point with band energies, 2 runs (24 atoms, 18 k-points, bands at 10 k-points, spin-polarised): 80 to 91 s each on 16 vCPUs (Intel Xeon).", "PBEsol+U single point, 6 runs (24 atoms, 8 k-points, spin-polarised): 7 to 19 s each on 4 vCPUs, summing to 68 s.", "PBEsol+U search for the lowest filling of the orbitals (24 atoms, 8 k-points, spin-polarised, light settings): 27 s on 4 vCPUs (Intel Xeon).", "Together these used 52 vCPU-minutes."]}}